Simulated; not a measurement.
{"formula": "Ba2PtTiO6", "space_group": "Fm-3m", "property": "band gap", "method": {"name": "HSE06, without phonons or spin–orbit coupling, but for the values that name the coupling", "program": "dft", "known_error": "We have no test on such crystals, and in our tests on nine compounds of Pd, Pt or Ir without moments, none an oxide, fluoride or chloride, HSE06 missed the measured gap by 0.3 eV on average, either way."}, "notes": ["The change that spin–orbit coupling makes to the gap is from HSE06 made self-consistent with it."], "structure": {"cell": {"a": 8.018}, "sites": [["Ba", "8c", 0.25, 0.25, 0.25], ["Pt", "4a", 0, 0, 0], ["Ti", "4b", 0.5, 0.5, 0.5], ["O", "24e", 0.2536, 0, 0]], "relaxed_in": "r²SCAN", "starting_structure": "a calculated one from the Alexandria database"}, "values": {"band_gap_eV": 2.48, "gap_type": "direct", "valence_top_at": "X", "conduction_bottom_at": "X", "least_direct_gap_eV": 2.48, "band_gap_with_spin_orbit_eV": 2.38, "gap_type_with_spin_orbit": "indirect", "least_direct_gap_with_spin_orbit_eV": 2.42}, "ground_state": {"method": "r²SCAN", "program": "dft", "energy_above_hull_meV_per_atom": 19, "band_gap_eV": 1.27, "band_gap_with_spin_orbit_eV": 1.18, "magnetic_order": "none"}, "notes_on_the_results": {"notes": ["The conduction bands are as low at Γ, to within 0.01 eV."]}, "run_times": {"this_property": ["HSE06 single point with band energies, 2 runs (10 atoms): 10 s (3×3×3 k-mesh, bands at 1 k-point) and 18 s (5×5×5 k-mesh, bands at 3 k-points) on 16 vCPUs (AMD EPYC).", "HSE06+SOC single point with band energies (10 atoms, 3×3×3 k-mesh, bands at 1 k-point): 47 s on 16 vCPUs (AMD EPYC).", "Together these used 20 vCPU-minutes."]}}